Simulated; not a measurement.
{"formula": "BaYMn2S5", "space_group": "P4/mmm", "property": "band gap", "method": {"name": "HSE06, without phonons or spin–orbit coupling", "program": "dft", "known_error": "In our tests HSE06 left no gap in two magnets that are measured to have one of about 1 eV or more."}, "notes": ["The calculation keeps the crystal's symmetry, so it could miss a gap that needs orbitals or charges to order, or atoms to pair.", "The remaining notes are on the crystal's structure and ground state.", "Without a U, r²SCAN can turn an insulating sulfide or selenide with moments into a metal, as r²SCAN did GaV₄S₈ in our tests, though most such metals had no gap in HSE06 either.", "r²SCAN can give a metal moments that are too large, or that the real one lacks, and can choose the wrong order."], "values": {"band_gap_eV": 0.0}, "structure": {"cell": {"a": 4.685, "c": 9.084}, "sites": [["Ba", "1a", 0, 0, 0], ["Y", "1b", 0, 0, 0.5], ["Mn", "2h", 0.5, 0.5, 0.2587], ["S", "1c", 0.5, 0.5, 0], ["S", "4i", 0, 0.5, 0.314]], "relaxed_in": "r²SCAN", "starting_structure": "a calculated one from the Open Quantum Materials Database"}, "ground_state": {"method": "r²SCAN", "program": "dft", "energy_above_hull_meV_per_atom": 69, "band_gap_eV": 0.0, "magnetic_order": "antiferromagnetic"}, "run_times": {"this_property": ["HSE06 single point with band energies, 2 runs (9 atoms, 64 k-points, bands at 4 k-points, spin-polarised): 38 to 44 s each on 16 vCPUs (AMD EPYC).", "PBEsol+U single point, 2 runs (9 atoms, 18 k-points, spin-polarised): 6 to 7 s each on 4 vCPUs (AMD EPYC).", "PBEsol+U search for the lowest filling of the orbitals (9 atoms, 18 k-points, spin-polarised, light settings): 6 s on 4 vCPUs (AMD EPYC).", "Together these used 23 vCPU-minutes."]}}